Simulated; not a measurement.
{"formula": "K3Er2TmO6", "space_group": "C2/m", "property": "electric field gradients and quadrupole couplings", "method": {"name": "r²SCAN", "program": "our DFT code", "known_error": "In our tests on 74 crystals, 83 quadrupole couplings of various elements lay typically 10% from the measured ones, and within 25% four times in five, though small ones can be far off."}, "notes": ["The gradients are for atoms at rest. Vzz is the tensor's principal value of largest size. A coupling is the size of eQVzz/h, for the isotope's tabulated quadrupole moment Q (Stone, IAEA, INDC(NDS)-0833, 2021). A site's number counts its element's sites in the structure's order.", "Any hyperfine field from the 4f moments of Er and Tm is left out.", "The remaining notes are on the crystal's structure and ground state.", "Er and Tm are calculated as trivalent, with their 4f electrons held in the core, so those moments and levels are left out. Their PAW files are pslibrary's, regenerated with an added f projector that was set by agreement with VASP.", "Tm's empty 4f level may really lie below the conduction band, and narrow the gap.", "The gap in r²SCAN is usually too narrow, unless a real 4f level lies inside it."], "values": {"sites": {"K1": {"Vzz_1e21_V_per_m2": -4.53, "asymmetry": 0.0, "Vzz_axis": "at 45° to its shortest bond (to O)", "isotope": "39K", "quadrupole_coupling_size_MHz": 6.6, "highest_NQR_line_MHz": 3.3}, "K2": {"Vzz_1e21_V_per_m2": -4.53, "asymmetry": 0.0, "Vzz_axis": "at 45° to its shortest bond (to O)", "isotope": "39K", "quadrupole_coupling_size_MHz": 6.6, "highest_NQR_line_MHz": 3.3}, "Er": {"Vzz_1e21_V_per_m2": null}, "Tm": {"Vzz_1e21_V_per_m2": null}, "O1": {"Vzz_1e21_V_per_m2": 0.21, "asymmetry": 0.26, "isotope": "17O", "quadrupole_coupling_size_MHz": 0.129, "highest_NQR_line_MHz": 0.038}, "O2": {"Vzz_1e21_V_per_m2": 0.22, "asymmetry": 0.25, "isotope": "17O", "quadrupole_coupling_size_MHz": 0.134, "highest_NQR_line_MHz": 0.04}}}, "structure": {"cell": {"a": 5.891, "b": 10.204, "c": 6.484, "beta": 107.63}, "sites": [["K", "2a", 0, 0, 0], ["K", "4g", 0, 0.3335, 0], ["Er", "4h", 0, 0.1667, 0.5], ["Tm", "2d", 0, 0.5, 0.5], ["O", "4i", 0.2296, 0, 0.6841], ["O", "8j", 0.2273, 0.3341, 0.6842]], "relaxed_in": "r²SCAN", "starting_structure": "a calculated one from the Alexandria database"}, "ground_state": {"method": "r²SCAN", "program": "our DFT code", "energy_above_hull_meV_per_atom": 0, "magnetic_order_without_4f_moments": "none"}, "notes_on_the_results": {"notes": ["In 10²¹ V/m², Vzz comes out as +18.0 (asymmetry 0.00) at Er and +17.7 (asymmetry 0.00) at Tm. That isn't given as a value, since the 4f electrons are frozen as a round shell, which leaves out their own gradient."]}, "run_times": {"this_property": ["Our DFT code, r²SCAN single point with electric field gradients (12 atoms, 245 k-points): 23 s on 4 vCPUs (Intel Xeon)."]}}